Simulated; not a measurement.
{"formula": "Ba3TiO5", "space_group": "I4/mcm", "property": "pair of antisites", "of": {"defect": "Ba and Ti on each other's sites", "charge": 0}, "method": {"name": "r²SCAN supercell, relaxed in a fixed cell", "program": "dft", "known_error": "It wasn't checked against measurement; in our tests larger cells changed it by up to 0.52 eV, and may change it by more where the two atoms aren't neighbours or leave their sites."}, "notes": ["Only the neutral defect was calculated, though in a crystal with a gap a charged one may cost less.", "An element's sites are numbered in the order in which the structure lists them.", "The remaining notes are on the crystal's structure and ground state.", "In a wide-gap oxide of Ti, V, Nb, Ta, Mo or W, the gap in r²SCAN is typically 0 to 15% below the measured edge of absorption, by our tests."], "structure": {"cell": {"a": 7.31, "c": 11.895}, "sites": [["Ba", "4a", 0, 0, 0.25], ["Ba", "8h", 0.1799, 0.6799, 0], ["Ti", "4b", 0, 0.5, 0.25], ["O", "4c", 0, 0, 0], ["O", "16l", 0.1391, 0.6391, 0.3427]], "relaxed_in": "r²SCAN", "starting_structure": "a calculated one from the Materials Project"}, "values": {"energy_to_exchange_two_nearby_atoms_eV": null}, "ground_state": {"method": "r²SCAN", "program": "dft", "energy_above_hull_meV_per_atom": 0, "magnetic_order": "none"}, "notes_on_the_results": {"notes": ["Its energy isn't settled. Of the 32 atoms over 5.1 Å away, it moves 2 by more than the 0.5 Å that is allowed. The largest such move is O's 0.56 Å, so the supercell may be too small for it, or the crystal unstable. In a supercell of 72 atoms that repeats every 10.3 Å, the calculation gave 5.54 eV for the exchange of Ba2–Ti (3.51 Å). The swap is set against the supercell relaxed without it, which lies 0.05 eV under the undistorted crystal. A lone swap's energy in this crystal may be very different, so nothing here counts as a value. A learned potential (PET-OMat) finds the crystal itself ready to distort, as DFT does, so DFT started from the undistorted crystal. Other minima weren't looked for, and one may be lower."]}, "run_times": {"this_property": ["The learned potential PET-OMat, relaxations of a supercell with an antisite pair (72 atoms, 2 defect positions): 40 s on 16 vCPUs (Intel Xeon).", "r²SCAN relaxation in a fixed cell, 3 runs (72 atoms, 4 k-points): from 39 s (7 steps) to 71 s (19 steps) on 16 vCPUs (AMD EPYC), summing to 2.7 min.", "r²SCAN single point, 6 runs (72 atoms): from 18 s (4 k-points, spin-polarised) to 57 s (3×3×3 k-mesh) on 16 vCPUs (AMD EPYC), summing to 3.2 min.", "r²SCAN single point, 2 runs (18 atoms): 7 s (16 k-points) and 13 s (108 k-points) on 4 vCPUs (AMD EPYC).", "Together these used 1.8 vCPU-hours.", "Its runs, timed or not, include those on the perfect crystal."]}}